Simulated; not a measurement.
{"formula": "Y2Au2Ga3", "space_group": "C2/m", "property": "electric field gradients and quadrupole couplings", "method": {"name": "r²SCAN", "program": "dft", "known_error": "These runs use's own PAW data, which differ from the ground state's."}, "notes": ["The gradients are for atoms at rest. Vzz is the tensor's principal value of largest size. A coupling is the size of eQVzz/h, for the isotope's tabulated quadrupole moment Q (Stone, IAEA, INDC(NDS)-0833, 2021). A site's number counts its element's sites in the structure's order.", "Spin–orbit coupling is left out, which can move the gradients at and beside Au. In our tests it moved some heavy elements' by next to nothing, and Bi's in Bi₂Se₃ by over half."], "caution": "Some of these results are doubtful; see the notes after them.", "structure": {"cell": {"a": 10.517, "b": 4.342, "c": 6.64, "beta": 113.4}, "sites": [["Y", "4i", 0.3522, 0, 0.223], ["Au", "4i", 0.345, 0, 0.7546], ["Ga", "2a", 0, 0, 0], ["Ga", "4i", 0.0949, 0, 0.4268]], "relaxed_in": "r²SCAN", "starting_structure": "a calculated one from the Alexandria database"}, "values": {"sites": {"Y": {"Vzz_1e21_V_per_m2": 1.63, "asymmetry": 0.6}, "Au": {"Vzz_1e21_V_per_m2": -17.0, "asymmetry": 0.96, "Vzz_axis": "at 69° to its shortest bond (to Ga)", "isotope": "197Au", "quadrupole_coupling_size_MHz": 225, "highest_NQR_line_MHz": 129}, "Ga1": {"Vzz_1e21_V_per_m2": -4.58, "asymmetry": 0.34, "isotope": "69Ga", "quadrupole_coupling_size_MHz": 18.9, "highest_NQR_line_MHz": 9.65}, "Ga2": {"Vzz_1e21_V_per_m2": -4.61, "asymmetry": 0.67, "isotope": "69Ga", "quadrupole_coupling_size_MHz": 19.0, "highest_NQR_line_MHz": 10.2}}}, "ground_state": {"method": "r²SCAN", "program": "dft", "energy_above_hull_meV_per_atom": 69, "magnetic_order": "none"}, "notes_on_the_results": {"notes": ["By Löwdin's projections in the DFT code, Au's d orbitals hold 9.53 electrons, and dxy + dx²−y² − (dxz + dyz)/2 − dz² is 0.00, with z along the axis of Vzz. These counts move charge from anions to cations, so they compare only between sites with like neighbours, and to about 0.03 electron. A positive imbalance makes Vzz more positive, but uneven p orbitals, which aren't counted, often outweigh it.", "The gradient at Au is less sure than the known error says. Those of linear gold(I) were 11 to 38% too small, and those of square-planar gold(III) up to 1.9 mm/s off, most of all where the measured one is near zero.", "At Y, Ga1 and Ga2, a coarser mesh of k-points may change the gradient by up to a quarter, or by 0.04 × 10²¹ V/m² where it is small.", "Where the asymmetry is near 1, Vzz's sign and axis say little."]}, "run_times": {"this_property": ["r²SCAN single point with electric field gradients (7 atoms, 3,159 k-points): 37 s on 16 vCPUs (Intel Xeon).", "r²SCAN single point with electric field gradients on a coarser k-mesh as a check (7 atoms, 1,470 k-points): 62 s on 4 vCPUs (Intel Xeon).", "r²SCAN single point (7 atoms, 672 k-points): 12 s on 16 vCPUs (Intel Xeon).", "Together these used 17 vCPU-minutes."]}}